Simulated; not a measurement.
{"formula": "OsB2", "space_group": "Pmmn", "property": "relaxed structure and ground state", "method": {"name": "r²SCANh", "program": "dft", "in_general": "The crystal is relaxed with density functional theory in a plane-wave PAW code, using r²SCANh, a hybrid of r²SCAN with a tenth of exact exchange, with spin. DFT starts from a learned potential's guess (PET-MAD or PET-OMat) where that lies near the starting structure, and from the starting structure too where the guess goes far. A few collinear magnetic orders are tried wherever a moment survives, and the relaxation keeps the starting symmetry unless such an order lowers it. All this is at 0 K, for perfectly ordered crystals, without zero-point energy, spin–orbit coupling, a Hubbard U or long-range dispersion forces. Here r²SCAN relaxes each crystal first and searches its magnetic orders. r²SCANh then relaxes it again on a coarser k-mesh, and its energy is corrected to the usual mesh by the change that r²SCAN shows between the two. That leaves an error of about 2 meV per atom in an insulator, and up to 20 in a metal. Where both functionals give a crystal no moments and a gap of over 0.15 eV, and r²SCAN shows that the coarser mesh displaces its structure, that is corrected in the same way."}, "notes": ["r²SCANh began from r²SCAN's result, and ran on a coarser k-mesh. Its energy is corrected to the usual mesh by the change that r²SCAN shows between the two, which in a metal leaves it uncertain by 5 to 20 meV per atom."], "values": {"volume_Å3_per_atom": 9.08, "density_g_per_cm3": 12.91, "formation_energy_eV_per_atom": -0.262, "band_gap_eV": 0.0, "magnetic_order": "none"}, "structure": {"origin_choice": 2, "cell": {"a": 2.864, "b": 4.674, "c": 4.071}, "sites": [["Os", "2a", 0.25, 0.25, 0.1568], ["B", "4e", 0.25, 0.0555, 0.6393]], "relaxed_in": "r²SCANh", "starting_structure": "a measured one from the Crystallography Open Database", "before_relaxation": {"space_group": "Pmmn", "origin_choice": 2, "cell": {"a": 2.872, "b": 4.684, "c": 4.076}, "sites": [["Os", "2a", 0.25, 0.25, 0.1535], ["B", "4e", 0.25, 0.058, 0.632]]}}, "measured": ["Measured at an unlisted temperature: a = 2.872 Å, b = 4.684 Å and c = 4.076 Å (Acta Chemica Scandinavica, 1963; COD 1510804). The relaxed volume is 0.6% smaller. In the measured cell, the relaxed fractional coordinates put every atom within 0.04 Å of its measured place."], "notes_on_the_results": {"notes": ["Relaxed OsB₂: space group Pmmn, 6 atoms in the primitive cell, 9.08 Å³ per atom, 12.91 g/cm³", "Neighbours: Os has 8 B (2 at 2.16, 4 at 2.19 and 2 at 2.29 Å) and 6 Os (2 at 2.86 and 4 at 3.02 Å). B has 3 B (1 at 1.82 and 2 at 1.90 Å) and 4 Os (1 at 2.16, 2 at 2.19 and 1 at 2.29 Å).", "Formation energy: −0.262 eV per atom, from hcp Os (space group P6_3/mmc) and α-rhombohedral B (space group R-3m).", "Magnetism: no moments. No lower state with moments came from a search in r²SCAN, or from a start with high spins in r²SCANh.", "r²SCAN had relaxed the crystal to 9.15 Å³ per atom.", "Band gap (r²SCANh): none, so it is a metal."]}, "run_times": {"this_calculation": ["r²SCAN single point, 7 runs (6 atoms): from 4 s (250 k-points) to 9 s (1,584 k-points) on 4 vCPUs (AMD EPYC), summing to 46 s.", "r²SCAN relaxation (6 atoms, 672 k-points, 7 steps): 12 s on 4 vCPUs (AMD EPYC).", "r²SCAN relaxation (6 atoms, 1,584 k-points, 4 steps): 7 s on 16 vCPUs (AMD EPYC).", "r²SCANh single point, 3 runs (6 atoms, 250 k-points): from 19 s to 36 s (spin-polarised) on 16 vCPUs (AMD EPYC), summing to 82 s.", "r²SCANh relaxation (6 atoms, 250 k-points, 5 steps): 52 s on 16 vCPUs (AMD EPYC).", "Together these used 41 vCPU-minutes."]}}